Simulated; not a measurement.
{"formula": "Ag2Zn2Ga", "space_group": "P4/mbm", "property": "Bader charges", "method": {"name": "r²SCAN, with Bader's analysis of the density", "program": "our DFT code", "known_error": "In our tests on over 100 crystals, our DFT code's and VASP's mean charges of an element differed by 0.01 e in the median, and by about 0.3 e at most, in perchlorates, where our DFT code's match a calculation with all the electrons."}, "notes": ["A Bader charge is not an oxidation state: in a salt it's usually smaller, and in an alloy it also counts how the atoms share the space.", "Our own script averages the atoms' charges, and gives any maximum of the density on a bond between two like atoms of a non-metal or metalloid to those atoms.", "Electrons between the atoms, as in an electride, count as an atom's unless the density has a maximum there."], "structure": {"cell": {"a": 7.832, "c": 2.779}, "sites": [["Ag", "4g", 0.1278, 0.6278, 0], ["Zn", "4h", 0.3288, 0.8288, 0.5], ["Ga", "2a", 0, 0, 0]], "relaxed_in": "r²SCAN", "starting_structure": "a calculated one from the Alexandria database"}, "values": {"mean_charges_e": {"Ag": -0.3, "Zn": 0.26, "Ga": 0.08}, "mean_basin_volumes_Å3": {"Ag": 18.4, "Zn": 14.3, "Ga": 19.8}}, "ground_state": {"method": "r²SCAN", "program": "our DFT code", "energy_above_hull_meV_per_atom": 119, "magnetic_order": "none"}, "run_times": {"this_property": ["Our DFT code, r²SCAN single point with Bader charges (10 atoms, 500 k-points): 36 s on 4 vCPUs (Intel Xeon)."]}}